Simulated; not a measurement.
{"formula": "CuSbS3", "space_group": "R-3", "property": "point defect", "of": {"defect": "interstitial Cu"}, "method": {"name": "HSE06 supercell at one k-point, with the atoms held where r²SCAN+rVV10 left them after a search in PBEsol, and corrected for its size", "program": "VASP 6.6.1, with our DFT code for the band gap and the permittivities, and pydefect 0.10.1 for the correction"}, "notes": ["Where Cu has a partly filled d or f shell, its levels are less sure, since its structures and spins come from semilocal functionals, and a hybrid too can misplace such a shell.", "Only its likeliest places were calculated, so a lower one may have been missed. Only the nearest neighbours are listed, so longer bonds may be left out.", "The remaining notes are on the crystal's structure and ground state.", "r²SCAN+rVV10 puts Cu's and Ag's filled d levels too high, so such a compound's gap is typically 0.6 to 1.1 eV too narrow, and can close."], "caution": "Some of these results are doubtful; see the notes after them.", "structure": {"cell": {"a": 6.282, "c": 18.16}, "sites": [["Cu", "6c", 0, 0, 0.0752], ["Sb", "6c", 0, 0, 0.3345], ["S", "18f", 0.0033, 0.3522, 0.9168]], "relaxed_in": "r²SCAN+rVV10", "starting_structure": "a calculated one from the Alexandria database"}, "values": {"host_band_gap_eV": 0.87, "stable_charges": [1, 0], "further_charges_may_be_stable": true, "transition_levels": [{"charges": "+1/0", "above_valence_band_eV": null, "below_conduction_band_eV": null}]}, "ground_state": {"method": "r²SCAN+rVV10", "program": "our DFT code", "energy_above_hull_meV_per_atom": 38, "magnetic_order": "none"}, "notes_on_the_results": {"notes": ["Charges from +3 to −1 were calculated, in a supercell of 60 atoms whose images lie 11.3 Å apart. There, at one mean-value k-point, away from Γ, VASP relaxed ten defect structures with PBEsol, and then, with r²SCAN+rVV10, the best at each charge that the defect held. A relaxation stops, often at its first step in the second functional, once it is predicted to gain under 4 meV more in the first or 8 meV in the second, and that gain is counted. One that runs out of steps may have up to 50 meV left. The size correction (after Kumagai and Oba) uses a static permittivity of 7.3 to 18.4 by axis, from our DFT code's perturbation theory with r²SCAN. That functional gives this crystal a direct gap of only 0.34 eV, so the permittivity is a rough one, from a coarse k-mesh that avoids the points of high symmetry.", "VASP then ran HSE06 on two of the defect's structures and on the perfect cell, with the atoms held. Those are the states that were stable in r²SCAN or might become so, with any other spin that lay lowest in PBEsol but that neither of the two could hold, and the hybrid hasn't tested any other charge. The valence-band top is the perfect cell's highest level, moved by r²SCAN's step from its k-point to the true top, and the gap of 0.9 eV is HSE06's by our DFT code. These values leave out spin–orbit coupling, which narrows the ground state's gap by 0.02 eV.", "As the Fermi level rises through the gap, the defect's charge goes from +1 to 0. (+1/0) isn't settled: at a charge of 0, not every starting structure settled in the search for a distortion that traps its electron. It isn't known whether the defect can turn negative.", "Counting from the valence-band top, the study from r²SCAN+rVV10's energies, in the same gap, has (+1/−1) unsettled at 0.82 eV.", "At a charge of +1, it has 4 S at 2.16 to 2.41 Å and 1 Cu at 2.53 Å.", "In HSE06 some of the charge is in a band at a charge of −1, so that state is left out."], "on_the_method": {"known_error": "This sort of defect wasn't checked systematically, but donors' levels deeper than 0.1 eV were 0.3 eV from measured ones on average, and anion vacancies' 0.5 eV."}}, "run_times": {"this_property": ["Our DFT code, r²SCAN single point, 2 runs (10 atoms): 8 s (4×4×4 k-mesh) and 12 s (200 k-points) on 4 vCPUs (AMD EPYC).", "Our DFT code, r²SCAN single point with band energies (10 atoms, 100 k-points, bands at 112 k-points): 9 s on 16 vCPUs (AMD EPYC).", "Our DFT code, r²SCAN single point with band energies (10 atoms, 100 k-points, bands at 13 k-points): 15 s on 4 vCPUs (AMD EPYC).", "Our DFT code, HSE06 single point with band energies (10 atoms, 81 k-points, bands at 2 k-points): 77 s on 16 vCPUs (AMD EPYC).", "Our DFT code, HSE06 single point (10 atoms, 81 k-points): 57 s on 16 vCPUs (AMD EPYC).", "Our DFT code, r²SCAN single point with band energies (10 atoms, 98 k-points, bands at 4 k-points): 6 s on 4 vCPUs (AMD EPYC).", "Our DFT code, r²SCAN DFPT permittivity and Born charges with their ground state (10 atoms, 50 k-points): 2.4 min on 16 vCPUs (AMD EPYC).", "Our DFT code, r²SCAN DFPT Γ-point phonons with their ground state (10 atoms, 50 k-points): 8.3 min on 16 vCPUs (AMD EPYC).", "pydefect, finite-size charge corrections, 12 runs: 2 to 3 s each on 4 vCPUs (AMD EPYC), summing to 29 s.", "Its runs, timed or not, include those on the perfect crystal, and the semilocal search for the defect's structures."]}}